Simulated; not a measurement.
{"formula": "Fr2LiYbBr6", "space_group": "Fm-3m", "property": "relaxed structure and formation energy", "method": {"name": "r²SCAN+rVV10", "program": "dft", "known_error": "On compounds with a large volume per atom in our tests, it missed measured formation enthalpies by 0.06 eV per atom and volumes by 1.7% on average."}, "notes": ["A learned potential took the relaxation's first steps, and DFT finished it. No distortion of lower symmetry was looked for, except any that an order of spins or orbitals brings, so the crystal may be unstable against one.", "The values with spin–orbit coupling rest on a further run, with no atom moved and the spins started along c. All the others leave it out.", "The hull is built from a list of measured and predicted phases of these elements, in the same method. Most of those were relaxed by a learned potential and then loosely by DFT, which in a few left the potential's cell as it was.", "Our list of phases has no other structure of this formula, so none was compared.", "Nearly all the compounds of Fr from which the hull is built are copies of like elements' compounds, so a missing competing phase is likelier than usual.", "r²SCAN binds trivalent Yb too weakly, by about 0.6 eV for each Yb atom beyond its usual error, and divalent YbCl₂ by 0.4, in our tests against measurement. It also puts Yb's filled 4f levels too high, which narrows the gap of a compound of divalent Yb or closes it.", "Francium has no stable isotope, so this crystal is radioactive.", "Its gap is called direct or indirect in the zone of the magnetic cell, which is twice as large as the crystal's primitive cell and folds its bands.", "Beside the open 4f shell of trivalent Ce, Eu or Yb, the gap in r²SCAN+rVV10 usually opens at the 4f levels, and was 4 to 8 times too narrow in our tests on five oxides.", "r²SCAN+rVV10 can choose the wrong magnetic order, or give one to a crystal that really has none."], "caution": "Some of these results are doubtful; see the notes after them.", "values": {"formation_energy_eV_per_atom": -1.97, "energy_above_hull_meV_per_atom": 0, "band_gap_eV": 0.23, "gap_is_direct": false, "least_direct_gap_eV": 0.28, "density_g_per_cm3": 5.57, "volume_Å3_per_atom": 32.98, "magnetic_order": "antiferromagnetic", "kind_of_order_is_decided_in_this_method": true, "net_moment_μB_per_formula_unit": 0.0, "formation_energy_with_spin_orbit_eV_per_atom": -1.976, "band_gap_with_spin_orbit_eV": 0.19, "dimensions_of_bonding": 3, "is_polar": false, "nearest_neighbours_Å": {"Li–Br": 2.73, "Yb–Br": 2.75, "Fr–Br": 3.88}, "neighbours": {"Fr": "12 Br at 3.88 Å [FrBr₁₂ cuboctahedron]", "Li": "6 Br at 2.73 Å [LiBr₆ octahedron]", "Yb": "6 Br at 2.75 Å [YbBr₆ octahedron]", "Br": "1 Li at 2.73 Å, 1 Yb at 2.75 Å and 4 Fr at 3.88 Å"}, "lowest_mixture_of_other_formulas": [{"formula": "Fr3Yb2Br9", "space_group": "R-3c", "share_of_atoms": 0.467, "formation_energy_eV_per_atom": -1.999, "structure_is_by_analogy": true}, {"formula": "Fr3YbBr6", "space_group": "P2_1/c", "share_of_atoms": 0.333, "formation_energy_eV_per_atom": -2.002, "structure_is_by_analogy": true}, {"formula": "LiBr", "space_group": "Fm-3m", "share_of_atoms": 0.2, "formation_energy_eV_per_atom": -1.736, "structure_is_from": "the Materials Project"}], "energy_above_that_mixture_meV_per_atom": -22}, "structure": {"cell": {"a": 10.967}, "sites": [["Fr", "8c", 0.25, 0.25, 0.25], ["Li", "4a", 0, 0, 0], ["Yb", "4b", 0.5, 0.5, 0.5], ["Br", "24e", 0.2493, 0, 0]], "relaxed_in": "r²SCAN+rVV10", "before_relaxation": {"source": "a guess, made by putting other elements into another crystal's structure, with its cell estimated from like compounds, by learned potentials and a fit to DFT's volumes", "space_group": "Fm-3m", "cell": {"a": 11.11}, "sites": [["Fr", "8c", 0.25, 0.25, 0.25], ["Li", "4a", 0, 0, 0], ["Yb", "4b", 0.5, 0.5, 0.5], ["Br", "24e", 0.2491, 0, 0]]}}, "notes_on_the_results": {"notes": ["One compound that might be among its lowest competing phases, Fr₃YbBr₆ (structure by analogy, space group C2/c, with 40 atoms in its primitive cell), went uncalculated, so the energy above the hull may be too low.", "Through its 6 Br, Li shares corners with 6 Yb. Through its 6 Br, Yb shares corners with 6 Li. That count leaves out Fr.", "The formation energy is relative to bcc Fr (a calculated form, as the solid has never been made), bcc Li, fcc Yb and solid Br₂.", "The relaxed crystal is itself among the listed phases, one built by analogy with a form of Cs₂LiYBr₆.", "A distortion to a lower symmetry strains the crystal by up to 0.8%, which is averaged out in the structure that is given.", "Spin–orbit coupling changes the gap by at most a third, and on average narrows the direct gaps by under a third of the least one, so the bands are taken not to be inverted by it."]}, "run_times": {"relaxation_and_ground_state": ["The learned potential PET-MAD, first guess at the structure, which DFT may not use (10 atoms): 12 s on 4 vCPUs (AMD EPYC).", "r²SCAN+rVV10 single point, 8 runs (10 atoms): from 11 s (4×4×4 k-mesh, light settings) to 67 s (4×4×4 k-mesh, spin-polarised, light settings) on 4 vCPUs, summing to 7.0 min.", "r²SCAN+rVV10 single point, 7 runs (spin-polarised): from 20 s (20 atoms, 32 k-points, light settings) to 48 s (20 atoms, 64 k-points) on 16 vCPUs (AMD EPYC), summing to 3.4 min.", "r²SCAN+rVV10 relaxation, 4 runs (spin-polarised): from 32 s (10 atoms, 5×5×5 k-mesh, 2 steps) to 96 s (20 atoms, 64 k-points, 4 steps) on 16 vCPUs (AMD EPYC), summing to 4.4 min.", "r²SCAN+rVV10 single point with band energies, 3 runs (20 atoms, spin-polarised): from 45 s (64 k-points, bands at 28 k-points) to 57 s (64 k-points, bands at 40 k-points) on 16 vCPUs, summing to 2.6 min.", "r²SCAN+rVV10+SOC single point with band energies, 2 runs (20 atoms, 25 k-points): 8.9 min (bands at 9 k-points) and 18 min (with a search for the band edges over many further k-points) on 16 vCPUs (AMD EPYC).", "Together these used 10 vCPU-hours."]}}